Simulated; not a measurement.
{"formula": "Bi2InS4Cl", "space_group": "C2/m", "property": "lattice thermal conductivity", "of": {"temperature_K": 600}, "method": {"name": "the phonons' Boltzmann equation with three-phonon, four-phonon and isotope scattering, and wave-like tunnelling between branches, on forces from r²SCAN+rVV10", "program": "The DFT code, phono3py 4.13 and FourPhonon 1.3, with our own scripts for the force constants", "known_error": "In our tests near 300 K, some in PBEsol, crystals that were too anharmonic for this method or had imaginary modes came out at 0.3 to 4 times the measured value."}, "notes": ["The crystal is taken as perfectly ordered, and any mixing of its elements on one kind of site, as in a solid solution, would usually lower the conductivity, and greatly if their masses differ widely.", "Wavevectors q are in the reciprocal axes of the conventional cell.", "The vibrations are calculated without spin–orbit coupling, which can shift them with such heavy atoms.", "The remaining notes are on the crystal's structure and ground state.", "Without spin–orbit coupling, the gap in r²SCAN+rVV10 of a compound of Pb, Bi or Po can be far wider than the real one, as it is in PbTe and Bi₂Te₃.", "With spin–orbit coupling a gap in r²SCAN+rVV10 is usually too narrow, so it needn't be nearer the real one than the gap without."], "caution": "Some of these results are doubtful; see the notes after them.", "structure": {"cell": {"a": 12.382, "b": 3.908, "c": 8.47, "beta": 115.01}, "sites": [["Bi", "4i", 0.2035, 0, 0.7234], ["In", "2a", 0, 0, 0], ["S", "4i", 0.1623, 0, 0.3179], ["S", "4i", 0.3749, 0, 0.0549], ["Cl", "2d", 0, 0.5, 0.5]], "relaxed_in": "r²SCAN+rVV10", "starting_structure": "a calculated one from the Materials Project"}, "values": {"conductivity_W_per_m_K": null}, "ground_state": {"method": "r²SCAN+rVV10", "program": "dft", "energy_above_hull_meV_per_atom": 0, "magnetic_order": "none"}, "notes_on_the_results": {"notes": ["The conductivity isn't settled, since at 600 K the calculated widths of its phonons are on average 9.4% of their frequencies, and we trust this perturbation theory only up to 8%. The fitted force constants give no imaginary phonon.", "Much of the heat would pass by tunnelling between modes, which this method overestimates in a crystal of weakly bound layers, chains or molecules. The solution itself came to 0.73 W/(m K), as a mean over directions. That and the figures below may be far off, and count as no values. In our tests, crystals that were too anharmonic mostly came out at 0.4 to 0.9 times their measured conductivities, but CuI at 4 times. The force constants were fitted to the forces in 178 randomly displaced supercells, with Born charges found by perturbation theory with r²SCAN.", "By direction, the solution came to 0.61 W/(m K) along a, 1.00 along b and 0.50 along c, and its principal values are 0.48, 0.72 and 1.00. The lowest lies 18° from c. The lowest isn't settled, since much of it is tunnelling between modes, which this method overestimates across weakly bound layers or chains.", "The heat capacity is 1.75 MJ/(m³ K). In displacements as large as classical thermal motion's, the cubic forces are 24% of the harmonic ones. The strongest bonds set that figure, which says little of a loosely held atom. Over all the modes, most of which carry little heat, the phonons' widths are on average 9.4% of their frequencies. Four-phonon collisions make 23% of the scattering of those that carry the heat.", "Half of the heat is carried by phonons below 43 cm⁻¹, and nine tenths below 186, in a spectrum that reaches 305. Half is carried by free paths of over 3.2 nm, in modes that hold 1.7% of the heat capacity. Half is carried by phonons that are faster than 1.7 km/s, and half by those that live longer than 2.2 ps. These medians follow whichever modes still carry the heat, so more scattering can raise them.", "By frequency, in steps of 25 cm⁻¹ from zero, the shares of the heat are 31, 26, 14, 10, 4, 3, 1, 3, 3 and 2%, with 4% above 250. By branch, counted from the lowest at each wavevector, the first 6 carry 14, 18, 21, 8, 7 and 4%, and the other 18 together 28%.", "These are the 8 modes with the largest shares of the heat on this mesh of 1,190 wavevectors, each with its number of equivalent wavevectors, its frequency, speed and lifetime, and their joint share: branch 3 at q = (1/5, 0, 0), ×2, 24 cm⁻¹, 4.0 km/s, 12 ps, 3.0%; branch 3 at q = (0, 1/17, 0), ×2, 22 cm⁻¹, 4.2 km/s, 12 ps, 2.7%; branch 3 at q = (0, 0, 1/7), ×2, 24 cm⁻¹, 4.0 km/s, 9.8 ps, 2.4%; branch 3 at q = (0, 1/17, 1/7), ×4, 31 cm⁻¹, 3.8 km/s, 6.5 ps, 2.3%; branch 2 at q = (1/5, 1/17, −1/7), ×4, 18 cm⁻¹, 2.1 km/s, 20 ps, 2.1%; branch 1 at q = (1/5, 0, −1/7), ×2, 11 cm⁻¹, 1.9 km/s, 29 ps, 1.6%; branch 1 at q = (1/5, 1/17, 0), ×4, 15 cm⁻¹, 1.8 km/s, 19 ps, 1.4%; branch 3 at q = (1/5, 0, −1/7), ×2, 20 cm⁻¹, 3.2 km/s, 9.4 ps, 1.4%. The modes nearest Γ also stand for the longer waves that the mesh misses, so their shares, and those of the lowest frequencies, depend on the mesh. The four-phonon rates are sampled at random, so the lifetime and share of a mode that is scattered mostly that way can be far off.", "It would be 24% higher without four-phonon scattering, the same with one isotope of each element, and the same by relaxation times, which treat every collision as resisting the flow. Tunnelling between modes gives 34% of it, or 0.25 W/(m K), which is left out of the shares of the heat above. Our own correction for the longest sound waves, which phono3py's mesh samples poorly, gives 8% of the conductivity. In grains of 100 nm, whose walls scatter every phonon, it is 0.68 W/(m K), or 93% as much. That includes 0.25 W/(m K) of tunnelling, which was calculated again with the walls' scattering added to the modes' widths. Of the heat in those grains, tunnelling aside, half is carried below 49 cm⁻¹ and nine tenths below 197, and the lowest three branches carry 48%. Tunnelling isn't calculated again for the mean values without four-phonon scattering and with one isotope of each element, but is held at 0.25 W/(m K).", "By the fitted force constants, the lowest optical mode at Γ is 38 cm⁻¹, moving the atoms mostly along b, with 96% of its kinetic energy on Bi; and the lowest mode of the waves that double the cell, at q = (0, 0, 1/2), is 28 cm⁻¹, with 66% of its kinetic energy on Bi, 18% on S and 16% on In. Under 40 cm⁻¹ the fit can be off by tens of cm⁻¹, and can hide a weak instability. A mode can be low because its atoms are heavy, so these shares needn't show which atom is held most loosely.", "At 600 K its phonons are strongly damped. Heat then also shifts their frequencies, which is left out, and can change the value by a third or more.", "A separate calculation of its harmonic spectrum, by frozen waves, found no imaginary mode at its own wavevectors."]}, "run_times": {"this_property": ["Drawing of randomly displaced supercells: 1 s on 4 vCPUs (AMD EPYC).", "r²SCAN+rVV10 single point, 136 runs: from 7 s (32 atoms, 2×2×2 k-mesh) to 17 s (32 atoms, 20 k-points) on 16 vCPUs (AMD EPYC), summing to 24 min.", "r²SCAN+rVV10 single point, 46 runs (24 atoms): from 11 s (2×2×2 k-mesh) to 20 s (12 k-points) on 4 vCPUs (AMD EPYC), summing to 12 min.", "r²SCAN DFPT permittivity and Born charges with their ground state (8 atoms, 108 k-points, further k-points of its own for the field's response): 46 s on 16 vCPUs (AMD EPYC).", "phono3py and FourPhonon, phonon Boltzmann transport with three-phonon scattering and randomly sampled four-phonon processes, after a fit of force constants to given forces (8 atoms, 1,190 three-phonon q-points): 3.9 min on 16 vCPUs (Intel Xeon).", "Together these used 8.5 vCPU-hours."]}}